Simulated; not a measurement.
{"film": "amorphous In–Ga–Zn oxide (In:Ga:Zn = 3:1:2)", "defect": "an oxygen vacancy", "method": "Plane-wave PAW DFT in VASP 6.6.1, with the potentials In_d, Ga_d_GW, Zn, O and H, at 450 eV, in a periodic amorphous cell of about 72 metal atoms, made self-consistent at the one k-point (¼, ¼, ¼). Each run begins with a rough one in PBEsol, which in a charged cell gives a BRMIX warning, as it starts from neutral atoms. Every run is a single point at a structure that r²SCAN relaxed in our DFT code, in a cell that a learned potential had quenched. A defect's structure is a minimum from a search about one site. It needn't be the lowest there, nor its charge the stable one. The cell has one defect for about 100 O, and a uniform background cancels any charge. Its O are matched to the perfect film's by the least movement, which also names any vacant site, and a distance from the defect is from the nearest of that site and its H. r²SCAN and LAK are meta-GGAs, and HSE06 is a screened hybrid. A quadrupole coupling, as NMR sees it, is C_Q = eQV_zz/h, where V_zz is the largest principal value in size of the electric field gradient at the nucleus, with the atoms at rest and no spin. η is that tensor's asymmetry, from 0 to 1, and near 1 the sign of C_Q means little. Q is 2.85783 for ²H, −25.58 for ¹⁷O, 772 for ¹¹⁵In, 107 for ⁷¹Ga and 122 for ⁶⁷Zn, in mb (Pyykkö, Mol. Phys. 116, 1328, 2018), the last good to 8%. The cores are frozen, so their polarisation is left out. The atoms described are any H, any hydroxyl's O, the nearest metal to any H on metal and, where electrons are trapped, the nearby metal or pair of metals whose spheres gain most s electrons in r²SCAN. Beside an H, those must also match the metals that hold the electrons in our DFT code. If that leaves no O or no metal, the most changed one is added, which is that within 4 Å whose 1s level the defect moves most, up or down. In, Ga and Zn count as bonded to O within 2.65, 2.35 and 2.5 Å, and to H within 2.45, 2.2 and 2.25, and H to O within 1.3.", "film's_making": "The film is modelled by 7 cubic, periodic and stoichiometric cells of 168 atoms, with no surface and no hydrogen of their own. A learned potential cooled each from a melt, at 10 K/ps from 1,900 to 700 K, at no pressure. 1 more of this film's cells was dropped for beginning to crystallise. r²SCAN relaxed the cells to zero pressure, though a cube keeps a shear stress of about 1 GPa, and aged them: it put a vacancy (neutral, and +2) or a proton at each O, or a hydride beside each metal atom, relaxed, undid that and relaxed again, and kept any form that was over 0.04 eV lower with no O–O or metal–metal bond. A wider search can still find lower ones. A sputtered or ALD film isn't made so, and its structure may differ.", "known_errors": "Against PySCF's r²SCAN with all electrons in 11 small molecules, the gradients at In, Ga and Zn were on average 10 to 12% too small with the usual potentials, and 2 to 4% with semicore ones, which free the next s and p shells. With either they were about 4% too small at O, and 3% too large at H. In four cells of amorphous InGaZnO₄, semicore potentials raised In's by 10%, Ga's by 9% and Zn's by 4%. No value here is corrected for that. In five defects' cells with the usual potentials, a cutoff of 600 eV or four k-points moved an element's in r²SCAN by under 1% on average. No larger cell was tried, and no second code has repeated a film.", "lab_check": "Against seven measured couplings of Zn, Ga and O in crystalline oxides and hydroxides, r²SCAN's median miss was 20%, which misses our bar of 15%, LAK's 20% and HSE06's 18%. r²SCAN's were 20 to 26% too small at three Ga, 43% at the one Zn, and up to 17% too large at three O. With semicore potentials, which we tried afterwards, its median miss was 18%. We found none at In or H, or in a film.", "series": "Quadrupole couplings: oxygen vacancies in amorphous In–Ga–Zn oxide (In:Ga:Zn = 3:1:2)", "cell": {"name": "cell 7, site 112", "atoms_with_no_defect": "In36 Ga12 Zn24 O96", "side_Å": 12.89, "film's_density_g/cm³": 6.19}, "charge": "0", "metals_about_the_vacant_site_in_the_perfect_film": "In3Ga", "atoms_within_4_Å_of_the_defect_or_described_below,_by_their_numbers_in_this_cell,_xyz_in_Å": "the vacant site: 0.00 0.00 0.00; In 3: 0.21 1.43 -0.19; Ga 37: -0.21 -1.37 1.20; In 22: -2.30 -0.05 -0.21; O 130: 0.38 -2.32 -0.43; In 19: 2.05 -1.06 -0.81; O 125: 1.77 0.94 -1.44; O 93: -0.25 0.07 2.67; O 88: -1.66 2.19 -0.92; O 104: 1.15 2.27 1.47; O 84: 2.52 -0.64 1.37; O 137: -1.84 -0.68 -2.20; Zn 54: -0.29 -1.78 -2.36; O 145: -2.06 -1.74 1.32; O 75: -2.58 1.31 1.49; O 90: 0.56 -2.52 2.43; O 136: 1.51 -1.36 -2.94; In 11: 1.71 0.88 3.06; Zn 49: -2.12 3.16 0.86", "about_this_form": ["In r²SCAN this form's highest filled level lies over the conduction edge or within 0.3 eV of it, so in a larger cell the band may take its electrons."], "nuclei": [{"nucleus": "¹⁷O of atom 130", "is": "the most changed O within 4 Å", "neighbours_(and_how_many_O_each_metal_has)": "Ga at 1.98 Å (4 O), Zn at 2.11 Å (4 O), In at 2.12 Å (5 O), Ga at 2.22 Å (5 O)", "from_the_defect_Å": 2.39, "in_the_perfect_film": "Ga at 1.99 Å (5 O), Ga at 2.02 Å (5 O), Zn at 2.12 Å (4 O), In at 2.25 Å (6 O)", "moved_from_there_Å": 0.23, "in_the_perfect_film_in_r²SCAN": {"C_Q_MHz": -3.2, "η": 0.98}, "C_Q_MHz": {"r²SCAN": 3.51, "LAK": 3.28, "HSE06": 3.69}, "η": {"r²SCAN": 0.51, "LAK": 0.49, "HSE06": 0.5}}, {"nucleus": "¹¹⁵In of atom 3", "is": "a metal with a share of the trapped electrons", "neighbours": "O at 2.06, 2.09 and 2.15 Å; nearest metal In at 2.92 Å", "from_the_defect_Å": 1.46, "in_the_perfect_film": "O at 2.05, 2.12, 2.13, 2.27 and 2.37 Å; nearest metal Zn at 3.16 Å", "moved_from_there_Å": 0.92, "s_electrons_gained_in_r²SCAN": 0.13, "in_the_perfect_film_in_r²SCAN": {"C_Q_MHz": 234, "η": 0.6}, "C_Q_MHz": {"r²SCAN": 224, "LAK": 200, "HSE06": 217}, "η": {"r²SCAN": 0.41, "LAK": 0.46, "HSE06": 0.49}}, {"nucleus": "¹¹⁵In of atom 22", "is": "a metal with a share of the trapped electrons", "neighbours": "O at 2.08, 2.14, 2.19, 2.29 and 2.43 Å; nearest metal Ga at 2.85 Å", "from_the_defect_Å": 2.31, "in_the_perfect_film": "O at 2.13, 2.13, 2.14, 2.15, 2.24 and 2.42 Å; nearest metal Ga at 2.91 Å", "moved_from_there_Å": 0.27, "s_electrons_gained_in_r²SCAN": 0.05, "in_the_perfect_film_in_r²SCAN": {"C_Q_MHz": 244, "η": 0.33}, "C_Q_MHz": {"r²SCAN": 241, "LAK": 245, "HSE06": 258}, "η": {"r²SCAN": 0.42, "LAK": 0.44, "HSE06": 0.43}}], "other_atoms_within_4_Å": {"columns": "the atom (and its neighbours), its distance from the defect in Å, C_Q in MHz in the perfect film in r²SCAN, the same here in r²SCAN, LAK and HSE06, and η here in r²SCAN", "rows": ["Ga 37 (4 O, was 5 O) 1.84 -23.7 -13.3 -13.8 -13.6 0.91", "In 19 (5 O, was 6 O) 2.45 75 -125 -125 -133 0.73", "O 125 (In3) 2.47 3.66 3.98 3.66 4.19 0.33", "O 93 (In2GaZn) 2.68 4.28 -4.29 -4.14 -4.36 0.86", "O 88 (In3Zn) 2.89 -3.02 -3.38 -3.17 -3.54 0.40", "O 104 (In4) 2.94 -2.00 -2.46 -2.31 -2.50 0.58", "O 84 (In3Zn) 2.94 -2.16 -2.30 -2.24 -2.44 0.91", "O 137 (InGaZn) 2.95 5.44 5.90 5.56 6.05 0.23", "Zn 54 (4 O) 2.97 27.9 26.7 27.1 27.1 0.56", "O 145 (In2Ga2) 3.00 2.30 -2.92 -2.71 -3.00 0.80", "O 75 (In2Zn2) 3.25 1.54 1.55 1.43 1.69 0.86", "O 90 (InGaZn2) 3.54 -2.63 -2.13 -2.10 -2.19 0.58", "O 136 (In3Zn) 3.58 -3.39 -3.54 -3.37 -3.68 0.17", "In 11 (6 O) 3.62 209 226 225 236 0.72", "Zn 49 (5 O) 3.90 -16.0 -13.9 14.3 -14.4 0.99"]}, "run_times": ["r²SCAN ground state, with core levels and field gradients, in VASP, 2 runs (167 to 168 atoms): 721 to 832 s each on 16 vCPUs (AMD EPYC).", "LAK ground state, with core levels and field gradients, in VASP (167 atoms): 499 s on 16 vCPUs (Intel Xeon).", "HSE06 ground state, with core levels and field gradients, in VASP (167 atoms): 4,104 s on 16 vCPUs (AMD EPYC)."]}